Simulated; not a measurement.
{"formula": "Ta2V3Ir", "space_group": "P6_3/mmc", "property": "relaxed structure and formation energy", "method": {"name": "r²SCAN", "program": "our DFT code", "known_error": "On alloys and other crystals with few anions or none in our tests, it missed measured formation enthalpies by 0.05 eV per atom and volumes by 1.5% on average. Its competing phases and elements may have used any of our builds. Put on one zero, their energies agreed within 0.13 meV per atom in nine of ten, but about one magnetic run in fifty ended in another state."}, "notes": ["A learned potential took the relaxation's first steps, and DFT finished it. No distortion of lower symmetry was looked for, except any that an order of spins or orbitals brings, so the crystal may be unstable against one.", "The values with spin–orbit coupling rest on a further run, with no atom moved. All the others leave it out. In our tests on six compounds, our DFT code and VASP differed by 0.01 eV per atom on average in the coupling's effect on the formation energy.", "The hull is built from a list of measured and predicted phases of these elements, in the same method. Most of those were relaxed by a learned potential and then loosely by DFT, which in a few left the potential's cell as it was.", "In our tests the cohesive energies of 22 transition metals missed by 0.4 eV per atom on average, and a compound carries its elements' errors in proportion.", "The states at the Fermi level are averaged over about 0.1 eV.", "The formation energy is relative to bcc Ta, bcc V and fcc Ir.", "Our list of phases has no other structure of this formula, so none was compared."], "values": {"formation_energy_eV_per_atom": -0.434, "energy_above_hull_meV_per_atom": 0, "cohesive_energy_eV_per_atom": 6.61, "band_gap_eV": 0.0, "states_at_fermi_level_per_eV_per_atom": 0.82, "unenhanced_sommerfeld_coefficient_mJ_per_K2_per_mol_of_atoms": 1.94, "density_g_per_cm3": 13.01, "volume_Å3_per_atom": 15.04, "magnetic_order": "none", "formation_energy_with_spin_orbit_eV_per_atom": -0.448, "band_gap_with_spin_orbit_eV": 0.0, "states_at_fermi_level_with_spin_orbit_per_eV_per_atom": 0.83, "dimensions_of_bonding": 3, "is_polar": false, "nearest_neighbours_Å": {"V–V": 2.41, "V–Ir": 2.57, "Ta–Ir": 2.92}, "neighbours": {"Ta": "3 Ir at 2.92 Å, 9 V (3 at 2.93 and 6 at 2.97 Å) and 4 Ta (3 at 3.04 and 1 at 3.23 Å)", "V": "4 V (2 at 2.41 and 2 at 2.57 Å), 2 Ir at 2.57 Å and 6 Ta (2 at 2.93 and 4 at 2.97 Å) [icosahedron]", "Ir": "6 V at 2.57 Å and 6 Ta at 2.92 Å [icosahedron]"}, "lowest_mixture_of_other_formulas": [{"formula": "V3Ir", "space_group": "Pm-3n", "share_of_atoms": 0.37, "formation_energy_eV_per_atom": -0.563, "structure_is_from": "the Materials Project"}, {"formula": "TaV2", "space_group": "P6_3/mmc", "share_of_atoms": 0.333, "formation_energy_eV_per_atom": -0.136, "structure_is_by_analogy": true}, {"formula": "Ta3Ir", "space_group": "Pm-3n", "share_of_atoms": 0.296, "formation_energy_eV_per_atom": -0.542, "structure_is_by_analogy": true}], "energy_above_that_mixture_meV_per_atom": -19}, "structure": {"cell": {"a": 4.989, "c": 8.375}, "sites": [["Ta", "4f", "1/3", "2/3", 0.0572], ["V", "6h", 0.828, 0.656, 0.25], ["Ir", "2a", 0, 0, 0]], "relaxed_in": "r²SCAN", "before_relaxation": {"source": "a guess, made by putting other elements into another crystal's structure, and relaxing or resizing it with learned potentials", "space_group": "P6_3/mmc", "cell": {"a": 4.987, "c": 8.362}, "sites": [["Ta", "4f", "1/3", "2/3", 0.062], ["V", "6h", 0.8267, 0.6534, 0.25], ["Ir", "2a", 0, 0, 0]]}}, "notes_on_the_results": {"notes": ["The TaV₂ in the mixture lies 15 meV per atom below a measured form, which is in space group Fd-3m (COD 1527465).", "The relaxed crystal is itself among the listed phases, one built by analogy with a form of Nb₂IrAl₃.", "No lower state came from starting with parallel or opposed spins."]}, "run_times": {"relaxation_and_ground_state": ["The learned potential PET-OMat, first guess at the structure, which DFT may not use (12 atoms): 11 s on 4 vCPUs (Intel Xeon).", "Our DFT code, r²SCAN single point, 8 runs (12 atoms): from 9 s (245 k-points, light settings) to 27 s (245 k-points, spin-polarised, light settings) on 4 vCPUs (AMD EPYC), summing to 2.1 min.", "Our DFT code, r²SCAN single point, 4 runs (spin-polarised, light settings): from 11 s (12 atoms, 245 k-points) to 52 s (24 atoms, 120 k-points) on 16 vCPUs (AMD EPYC), summing to 99 s.", "Our DFT code, r²SCAN relaxation (12 atoms, 320 k-points, 5 steps): 9 s on 16 vCPUs (AMD EPYC).", "Our DFT code, r²SCAN single point with band energies (12 atoms, 320 k-points, bands at 125 k-points): 12 s on 16 vCPUs (AMD EPYC).", "Our DFT code, r²SCAN single point with density of states (12 atoms, 144 k-points, 1,152-point k-mesh for the density of states): 21 s on 4 vCPUs (AMD EPYC).", "Our DFT code, r²SCAN+SOC single point with density of states (12 atoms, 144 k-points, 1,152-point k-mesh for the density of states): 23 s on 16 vCPUs (AMD EPYC).", "Together these used 49 vCPU-minutes."]}}